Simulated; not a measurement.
{"formula": "Rb2PaF6", "space_group": "P4_2/mnm", "property": "magnetic ordering temperature, exchange couplings and magnons", "method": {"name": "r²SCAN fit to collinear orders' energies, with a classical Monte Carlo", "program": "The DFT code and UppASD 6.0.2", "known_error": "Our tests had too few crystals with such spins to give its error."}, "notes": ["These values belong to the calculated collinear order, which may well not be the real one, and another order would have others.", "The couplings are from the energies of collinear orders, with the relaxed crystal held. 10 runs were made, in cells of up to 36 atoms. The k-meshes have 12 to 32 points.", "The remaining notes are on the crystal's structure and ground state.", "Few compounds of Pa have been made, so a missing competing phase is likelier than usual.", "A partly filled 5f shell has several states in r²SCAN, and a calculation can end in one that is up to 0.1 eV per atom above the lowest, with another gap and another ranking of the magnetic orders.", "r²SCAN puts the filled 5f levels of protactinium too high and the empty ones too low, so the real gap may be much wider than r²SCAN's, as it was by 1.5 to 2 eV in our tests of three dioxides.", "With spin–orbit coupling a gap in r²SCAN is usually too narrow, so it needn't be nearer the real one than the gap without.", "r²SCAN can choose the wrong magnetic order, or give one to a crystal that really has none."], "caution": "The crystal's structure or ground state is in some doubt; see the notes after the results.", "values": {"curie_temperature_K": null}, "structure": {"cell": {"a": 5.927, "c": 12.242}, "sites": [["Rb", "4e", 0, 0, 0.336], ["Pa", "2a", 0, 0, 0], ["F", "4f", 0.263, 0.263, 0], ["F", "8j", 0.325, 0.325, 0.3658]], "relaxed_in": "r²SCAN", "starting_structure": "a calculated one from the Open Quantum Materials Database"}, "ground_state": {"method": "r²SCAN", "program": "dft", "energy_above_hull_meV_per_atom": 51, "magnetic_order": "ferromagnetic", "kind_of_order_is_decided_in_this_method": false}, "notes_on_the_results": {"notes": ["Because of the f moments of Pa, none of the figures below is given as a value.", "They are fitted to E = −Σ J e·e over pairs of unit vectors, so a positive J favours parallel spins. There are 3 couplings, out to 8.4 Å, which take in those of longer bonds. The fit has no separate term for one bond within that reach, at 8.38 Å, so its coupling is either missing or taken in by others. The fit misses the energies by 0.00 meV per spin, where those energies span 0.01 meV per spin. The spins are Pa 1.0 μB, by the orders' net moments. Spin–orbit coupling is left out, and the functional describes the f moments of Pa badly, so what follows may be far from the truth.", "No coupling reaches 0.01 meV, so its spins are as good as free, and there are no values.", "The remaining notes are on the crystal's structure and ground state.", "The crystal lies 51 meV per atom above another structure of this formula, one built by analogy with a form of Rb₂ThF₆, in space group P-62m.", "The ground state's moments on protactinium are the spins alone, without the orbital moments that spin–orbit coupling brings. The real moments on protactinium, and their order, may be quite different, or they may vanish.", "The magnetic order is undecided, since the lowest states are too close to rank with confidence."]}, "run_times": {"this_property": ["r²SCAN single point, 2 runs (18 atoms, 32 k-points, spin-polarised): 23 to 29 s each on 4 vCPUs (Intel Xeon).", "r²SCAN single point, 8 runs (36 atoms, spin-polarised): from 8 s to 39 s (both of those: 12 k-points) on 16 vCPUs, summing to 2.9 min.", "Together these used 49 vCPU-minutes."]}}